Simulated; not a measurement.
{"material": "amorphous La₀.₇Nb₀.₃O₁.₈ on GaN", "family": "amorphous insulators on GaN and silicon carbide", "design": {"channel": "GaN", "host": "La", "guest": "Nb", "share": 0.3, "nitrogen": 0}, "what": "one cell of amorphous La₀.₇Nb₀.₃O₁.₈", "formula": "La24Nb10O61", "method": "Quenched from the melt with the learned potential PET-MAD, which also gave the vibrations, and relaxed with its cell in r²SCAN (our DFT code). The gap with vibrations is from one snapshot, so its difference from the gap at rest is noisy. A gap is at Γ. It passes over one filled level for every 20 anions, and up to as many empty ones that are spread over fewer than ten atoms. The optical permittivity is from r²SCAN in VASP.", "check_against_measurements": {"summary": "Barriers for holes were compared with 18 photoemission values from three groups, mostly of simple oxides on GaN. A change of insulator within one group's values was 0.63 eV off, against 1.03 eV for predicting no change, but among the metal oxides alone it was hardly better than predicting no change. Barriers for electrons failed the same check (1.6 eV off, no better than no change), and oxynitrides, the interface's own dipole and the other properties are unchecked.", "properties": {"barrier for holes": {"bar": "missed, with an error in a change of 0.63 eV, where 0.5 was allowed and predicting no change gives 1.03", "least_change_taken_as_resolved": "0.65 eV"}}, "failed": {"barrier for electrons": "an error in a change of 1.63 eV, against a bar of 0.50 and 1.60 for predicting no change"}}, "known_limit": "Against 12 measured cases on GaN and SiC, ten of this method's conduction edges were within about 0.8 eV, as often high as low. MgO's was about 3 eV too low, and that of an oxide of Al and Ti 1.5 eV too high. So a change in the barrier for electrons between insulators was no better than predicting none.", "caveats": ["By our own rule, a cell is partly crystallised if its cations' strongest Bragg peak is over half a perfect crystal's. Glassy ones have 0.15 to 0.4 of it, and some lie between.", "The hybrid's gaps of these glasses can miss those of real films by about 2 eV either way. Silica's is 9.9 eV against a measured 8.9 (Afanas'ev and Stesmans, 2000), and MgO's barriers on GaN are 2.3 eV for holes and 0.1 for electrons, against a measured 1.2 and 2.8 (Supardan and colleagues, 2019)."], "quench_ps": 14.4, "partly_crystallised": false, "density_g_cm3": 5.678, "optical_permittivity_zz": 4.242, "gap_ev": {"r2scan": 3.896, "hse06": 4.953, "dielectric_dependent_pbe0": 5.582, "dielectric_dependent_pbe0_with_vibrations": 5.423}, "cations": {"La": {"anions_around": 7.208, "median_bond_angstrom": 2.504}, "Nb": {"anions_around": 5.5, "median_bond_angstrom": 1.961}}, "largest_force_left_ev_angstrom": 0.046, "structure_from_learned_potential": {"lattice_angstrom": [[11.525, 0.0, 0.0], [0.0, 11.525, 0.0], [0.0, 0.0, 11.525]], "sites_fractional": [["O", 0.8513, 0.3676, 0.4188], ["La", 0.8317, 0.7931, 0.9834], ["O", 0.5618, 0.6495, 0.6677], ["O", 0.5121, 0.7208, 0.8988], ["La", 0.0823, 0.6666, 0.7604], ["La", 0.0974, 0.8545, 0.3352], ["O", 0.3525, 0.5762, 0.9922], ["O", 0.5426, 0.4748, 0.8638], ["O", 0.0625, 0.5671, 0.5403], ["O", 0.0357, 0.8227, 0.9289], ["La", 0.5262, 0.7753, 0.4697], ["O", 0.242, 0.435, 0.4817], ["Nb", 0.7323, 0.6459, 0.7027], ["O", 0.439, 0.3987, 0.6603], ["Nb", 0.0101, 0.5885, 0.1302], ["La", 0.7191, 0.5606, 0.2231], ["La", 0.5754, 0.9236, 0.1259], ["O", 0.1125, 0.4701, 0.1725], ["La", 0.8834, 0.6473, 0.476], ["O", 0.3743, 0.1174, 0.4281], ["Nb", 0.9688, 0.2445, 0.8805], ["La", 0.7369, 0.4244, 0.9426], ["O", 0.0606, 0.8993, 0.7178], ["O", 0.3171, 0.8706, 0.4169], ["O", 0.4743, 0.1614, 0.7389], ["O", 0.9879, 0.0276, 0.2784], ["O", 0.1198, 0.0182, 0.4818], ["O", 0.6827, 0.0337, 0.6693], ["O", 0.928, 0.5732, 0.2847], ["O", 0.7692, 0.8886, 0.8305], ["La", 0.5464, 0.1122, 0.5595], ["O", 0.7687, 0.3474, 0.1923], ["O", 0.5304, 0.9851, 0.9299], ["O", 0.0511, 0.232, 0.2933], ["O", 0.2271, 0.0418, 0.7795], ["O", 0.057, 0.2618, 0.5249], ["O", 0.1815, 0.6551, 0.3517], ["O", 0.8749, 0.1106, 0.4996], ["Nb", 0.5052, 0.3297, 0.7995], ["La", 0.866, 0.9311, 0.6346], ["La", 0.5729, 0.8677, 0.7656], ["La", 0.1484, 0.1322, 0.1339], ["O", 0.7105, 0.79, 0.6029], ["O", 0.3473, 0.3118, 0.8556], ["O", 0.4417, 0.0769, 0.1771], ["Nb", 0.0168, 0.128, 0.4266], ["O", 0.4262, 0.7566, 0.1276], ["La", 0.059, 0.4157, 0.3683], ["Nb", 0.1017, 0.9633, 0.8705], ["O", 0.117, 0.2733, 0.8193], ["O", 0.2983, 0.2598, 0.087], ["O", 0.5482, 0.2452, 0.9652], ["O", 0.8952, 0.1468, 0.7627], ["O", 0.8136, 0.2302, 0.9745], ["O", 0.7596, 0.983, 0.0658], ["La", 0.8563, 0.1382, 0.1494], ["La", 0.701, 0.1021, 0.8668], ["O", 0.2339, 0.7115, 0.6147], ["O", 0.8613, 0.5723, 0.0603], ["O", 0.0496, 0.7448, 0.1568], ["La", 0.5593, 0.4781, 0.5136], ["O", 0.8918, 0.6973, 0.6861], ["O", 0.2192, 0.9689, 0.9939], ["O", 0.5693, 0.4986, 0.097], ["O", 0.2327, 0.9808, 0.2373], ["La", 0.2503, 0.9205, 0.6157], ["Nb", 0.3741, 0.9981, 0.3236], ["O", 0.9463, 0.8263, 0.4655], ["O", 0.7024, 0.1476, 0.2934], ["O", 0.7414, 0.6282, 0.8611], ["O", 0.6713, 0.2976, 0.7701], ["O", 0.5824, 0.3892, 0.3216], ["Nb", 0.5012, 0.6423, 0.0382], ["O", 0.5278, 0.9265, 0.3328], ["La", 0.3693, 0.1066, 0.9139], ["O", 0.6554, 0.7226, 0.1003], ["Nb", 0.2329, 0.6005, 0.4893], ["O", 0.2112, 0.4983, 0.7619], ["O", 0.4032, 0.6107, 0.4828], ["O", 0.0094, 0.0698, 0.9525], ["O", 0.6578, 0.2814, 0.5101], ["La", 0.2296, 0.3245, 0.6592], ["La", 0.4851, 0.2835, 0.1469], ["Nb", 0.7195, 0.2979, 0.346], ["La", 0.1997, 0.4116, 0.9721], ["O", 0.6665, 0.6288, 0.4037], ["La", 0.2307, 0.76, 0.0327], ["O", 0.2545, 0.7625, 0.8381], ["O", 0.0333, 0.2778, 0.0344], ["O", 0.0921, 0.5938, 0.9785], ["O", 0.753, 0.5087, 0.6188], ["La", 0.837, 0.296, 0.6245], ["O", 0.9029, 0.3826, 0.8187], ["La", 0.3839, 0.6068, 0.7724], ["O", 0.4597, 0.9166, 0.611]]}, "structure_after_r2scan": {"lattice_angstrom": [[11.415, -0.042, 0.018], [-0.042, 11.347, -0.2], [0.018, -0.2, 11.831]], "sites_fractional": [["O", 0.8825, 0.2941, 0.3588], ["La", 0.8209, 0.7877, 0.9776], ["O", 0.5598, 0.6906, 0.6849], ["O", 0.5216, 0.7306, 0.9117], ["La", 0.0768, 0.667, 0.7545], ["La", 0.0944, 0.8496, 0.3385], ["O", 0.3491, 0.5919, 0.9926], ["O", 0.5377, 0.4787, 0.8245], ["O", 0.0652, 0.5719, 0.5459], ["O", 0.0267, 0.8128, 0.9251], ["La", 0.5371, 0.7762, 0.4815], ["O", 0.2476, 0.4392, 0.4883], ["Nb", 0.7287, 0.6702, 0.711], ["O", 0.4545, 0.3264, 0.6317], ["Nb", 0.0045, 0.5825, 0.1324], ["La", 0.7124, 0.5534, 0.2222], ["La", 0.5807, 0.9481, 0.144], ["O", 0.1034, 0.4581, 0.169], ["La", 0.8711, 0.6508, 0.4807], ["O", 0.3608, 0.0976, 0.4621], ["Nb", 0.9721, 0.2347, 0.8752], ["La", 0.7371, 0.4274, 0.9272], ["O", 0.0635, 0.89, 0.714], ["O", 0.3029, 0.8593, 0.4212], ["O", 0.4931, 0.1321, 0.7668], ["O", 0.9904, 0.0576, 0.2774], ["O", 0.1081, 0.0264, 0.4859], ["O", 0.6836, 0.0285, 0.671], ["O", 0.9209, 0.566, 0.2866], ["O", 0.7413, 0.8442, 0.8092], ["La", 0.5437, 0.1204, 0.5734], ["O", 0.7417, 0.3363, 0.178], ["O", 0.525, 0.9989, 0.9616], ["O", 0.1295, 0.2352, 0.3299], ["O", 0.233, 0.036, 0.7846], ["O", 0.043, 0.2796, 0.5379], ["O", 0.1814, 0.6441, 0.3592], ["O", 0.8745, 0.1098, 0.5048], ["Nb", 0.5058, 0.3217, 0.7895], ["La", 0.8684, 0.9359, 0.6263], ["La", 0.5466, 0.8917, 0.779], ["La", 0.184, 0.1438, 0.164], ["O", 0.7241, 0.7848, 0.5728], ["O", 0.3482, 0.311, 0.8405], ["O", 0.4207, 0.0926, 0.2087], ["Nb", 0.0148, 0.1398, 0.4257], ["O", 0.418, 0.7801, 0.1326], ["La", 0.0692, 0.4228, 0.3677], ["Nb", 0.1042, 0.9506, 0.8661], ["O", 0.1208, 0.2736, 0.8208], ["O", 0.3137, 0.2753, 0.0739], ["O", 0.5609, 0.2689, 0.9532], ["O", 0.8934, 0.1509, 0.7501], ["O", 0.8167, 0.2345, 0.9646], ["O", 0.765, 0.9835, 0.0533], ["La", 0.8689, 0.1429, 0.1309], ["La", 0.6963, 0.1085, 0.863], ["O", 0.2395, 0.7173, 0.6262], ["O", 0.854, 0.568, 0.0644], ["O", 0.0458, 0.7421, 0.1639], ["La", 0.5604, 0.4667, 0.5099], ["O", 0.8931, 0.7048, 0.6812], ["O", 0.2048, 0.9823, 0.0018], ["O", 0.5566, 0.5084, 0.093], ["O", 0.2304, 0.965, 0.2439], ["La", 0.2471, 0.931, 0.6096], ["Nb", 0.3684, 0.9925, 0.3401], ["O", 0.9432, 0.83, 0.4595], ["O", 0.6885, 0.1264, 0.2661], ["O", 0.7578, 0.6186, 0.858], ["O", 0.6763, 0.2911, 0.7555], ["O", 0.5836, 0.3823, 0.3229], ["Nb", 0.498, 0.664, 0.0488], ["O", 0.5223, 0.9271, 0.344], ["La", 0.3608, 0.1139, 0.9217], ["O", 0.6526, 0.7331, 0.1132], ["Nb", 0.2367, 0.6064, 0.4981], ["O", 0.2177, 0.5017, 0.7603], ["O", 0.4104, 0.6096, 0.4996], ["O", 0.9866, 0.0517, 0.9111], ["O", 0.6751, 0.2771, 0.4927], ["La", 0.2228, 0.3258, 0.6541], ["La", 0.502, 0.304, 0.1394], ["Nb", 0.7202, 0.2721, 0.3315], ["La", 0.203, 0.4146, 0.9686], ["O", 0.6623, 0.6159, 0.4015], ["La", 0.2205, 0.7707, 0.0413], ["O", 0.2498, 0.7814, 0.8497], ["O", 0.0401, 0.2412, 0.0331], ["O", 0.0878, 0.5889, 0.9875], ["O", 0.7405, 0.5268, 0.6182], ["La", 0.8447, 0.2948, 0.6245], ["O", 0.9112, 0.3812, 0.8211], ["La", 0.3805, 0.6271, 0.7841], ["O", 0.4569, 0.9217, 0.6112]]}, "run_times": ["r²SCAN and HSE06 on the channel's crystal in our DFT code (4 atoms): 11 s on 16 vCPUs (Intel Xeon).", "melt, quench and vibrations of the glass with PET-MAD, 6 runs (95 atoms): 1,487 to 1,831 s each on 4 vCPUs (AMD EPYC, Intel Xeon).", "r²SCAN relaxation of the glass in our DFT code, 6 runs (95 atoms): 283 to 873 s each on 16 vCPUs (AMD EPYC, Intel Xeon).", "levels of the glass in our DFT code, once with HSE06 and twice with dielectric-dependent PBE0, 6 runs (95 atoms): 254 to 528 s each on 16 vCPUs (AMD EPYC, Intel Xeon).", "melt and quench of the insulator on the channel with PET-MAD, 10 runs (278 atoms): 680 to 1,361 s each on 16 vCPUs (AMD EPYC, Intel Xeon).", "r²SCAN relaxation of the stack in our DFT code, 10 runs (368 atoms): 489 to 1,665 s each on 16 vCPUs (Intel Xeon)."]}